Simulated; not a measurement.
{"formula": "Y2Pt2Al3", "space_group": "C2/m", "property": "orbital make-up of the electronic states", "method": {"name": "r²SCAN, with Löwdin's projections of the states", "program": "our DFT code", "known_error": "In our tests on 61 crystals, our DFT code and VASP agreed within 0.05 eV on a centre and 1 point on a share nine times in ten, but another choice of orbitals often changes a share by 10 to 60% of itself, and typically moves a centre by 0.1 eV, or by 0.3 for an early metal's d and 0.7 for a metal's p."}, "notes": ["Our DFT code projects the states on free atoms' orbitals, made orthogonal by Löwdin's method, and our own script averages over energy, so counts and shares are approximate.", "A shell's centre is the mean energy of the middle 80% of its filled states, over all its element's atoms, and its marks are the means around their 10% and 90% points. Its count includes its share of the bonds, so a formally empty shell has one too.", "Energies are from the Fermi level, and states are counted down to −12 eV, or −17 for Y 4d and Al 3p. A shell may have gaps between its marks, so its centre is a mean and needn't be a level. Weight in a distant band can pull a mark far out, and the centre too.", "Densities of states are of both spins, and are converged to about 5%, except beside narrow peaks and in dips. Those at the Fermi level are averaged over about 0.1 eV, so beside a steep edge they take in its tail.", "The rest of the states lies in shells that aren't named, such as most elements' outer s, or in no orbital, as between the atoms. Most metals' empty p shells aren't projected on, so their neighbours' counts and shares take in part of that weight.", "The d shell of Y is wide enough to take in part of the neighbours' states, so its weight in the filled states and at the Fermi level can be too high.", "These states are calculated without spin–orbit coupling, which would split Pt 5d."], "caution": "The crystal's structure or ground state is in some doubt; see the notes after the results.", "values": {"filled_shells": {"Y 4d": {"electrons_per_atom": 2.0, "centre_eV": -2.42, "lower_mark_eV": -6.0, "upper_mark_eV": -0.2}, "Pt 5d": {"electrons_per_atom": 9.0, "centre_eV": -4.08, "lower_mark_eV": -5.5, "upper_mark_eV": -2.6}, "Al 3p": {"electrons_per_atom": 2.3, "centre_eV": -3.29, "lower_mark_eV": -7.0, "upper_mark_eV": -0.5}}, "states_at_the_fermi_level_per_eV_per_atom": 0.52, "mean_states_per_eV_per_atom_in_ranges_from_the_fermi_level": {"−1.5 to 0 eV": 0.5, "−0.3 to 0 eV": 0.58, "0 to 0.3 eV": 0.5, "0 to 1.5 eV": 0.48}, "shares_at_the_fermi_level_percent": {"Y 4d": 44, "Al 3p": 30, "Pt 5d": 10, "the rest": 16}, "states_at_the_fermi_level_per_eV_per_atom_of_its_element": {"Y 4d": 0.81, "Pt 5d": 0.18, "Al 3p": 0.37}}, "structure": {"cell": {"a": 10.407, "b": 4.182, "c": 6.962, "beta": 115.93}, "sites": [["Y", "4i", 0.3564, 0, 0.2228], ["Pt", "4i", 0.3603, 0, 0.7865], ["Al", "2a", 0, 0, 0], ["Al", "4i", 0.1355, 0, 0.4383]], "relaxed_in": "r²SCAN", "starting_structure": "a calculated one from the Alexandria database"}, "ground_state": {"method": "r²SCAN", "program": "our DFT code", "energy_above_hull_meV_per_atom": 67, "magnetic_order": "ferromagnetic", "kind_of_order_is_decided_in_this_method": false}, "notes_on_the_results": {"notes": ["Within 1.5 eV of the Fermi level the density of states, per eV and atom and averaged over about 0.1 eV, is highest (0.71) at the upper end of that range. Within 1.5 eV of the Fermi level it is lowest (0.36) at +0.65 eV.", "The remaining notes are on the crystal's structure and ground state.", "The magnetic order is undecided, since the lowest states are too close to rank with confidence. DFT often gives a metal weak moments that the real one lacks, so this one's may not be real."]}, "run_times": {"this_property": ["Our DFT code, r²SCAN single point with density of states (7 atoms, 9×9×9 k-mesh, 17×17×17 k-mesh for the density of states, spin-polarised): 83 s on 16 vCPUs (AMD EPYC)."]}}